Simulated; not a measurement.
{"formula": "PuCl3", "space_group": "P6_3/m", "property": "dielectric response", "method": {"name": "r²SCAN finite displacements for the vibrations and the Born charges, by forces and Berry phases, and HSE06 perturbation theory for the electronic permittivity, at 0 K, in its magnetic order and averaged over that order's domains", "program": "dft", "known_error": "In our tests of this method on magnetic insulators in which HSE06 gave a value, most of them with a U, the electronic permittivity was typically 5% from the measured one (12 crystals, whose mean errors reached 10%), and the static one typically 7% (15, many measured at room temperature, whose mean errors reached 21%)."}, "notes": ["Perturbation theory here doesn't take r²SCAN with spin, so the electronic permittivity is HSE06's, on the same structure.", "The indices and the reflectance, at normal incidence, hold well below the gap and above the vibrations, and the polarisability is by Clausius and Mossotti's relation. A single permittivity is a mean over directions, and the single index and the reflectance follow from the mean electronic permittivity. The principal indices are listed lowest first, and the birefringence is their spread.", "Tensors have x along a and y in the plane of a and b, and a Born tensor is that of the atom at its site's listed position, with a row for each direction of the field.", "The listed frequencies are harmonic, at Γ and transverse, with each degenerate set given once. Stability away from Γ wasn't calculated.", "The values leave out spin–orbit coupling.", "The remaining notes are on the crystal's structure and ground state.", "A partly filled 5f shell has several states in r²SCAN, and a calculation can end in one that is up to 0.1 eV per atom above the lowest, with another gap and another ranking of the magnetic orders.", "r²SCAN puts the filled 5f levels of plutonium too high and the empty ones too low, so the real gap may be much wider than r²SCAN's, as it was by 1.5 to 2 eV in our tests of three dioxides.", "With spin–orbit coupling a gap in r²SCAN is usually too narrow, so it needn't be nearer the real one than the gap without.", "r²SCAN can choose the wrong magnetic order, or give one to a crystal that really has none."], "caution": "Some of these results are doubtful; see the notes after them.", "structure": {"cell": {"a": 7.412, "c": 4.284}, "sites": [["Pu", "2c", "1/3", "2/3", 0.25], ["Cl", "6h", 0.3895, 0.0853, 0.25]], "relaxed_in": "r²SCAN", "starting_structure": "a measured one from the Crystallography Open Database"}, "values": {"static_permittivity": 9.56, "electronic_permittivity": 3.75, "ionic_permittivity": 5.81, "refractive_index": 1.94, "principal_refractive_indices": [1.904, 1.904, 2.0], "birefringence": 0.097, "reflectance_below_the_gap": 0.102, "electronic_polarisability_Å3_per_formula_unit": 11.6, "static_permittivity_tensor": [[8.46, 0, 0], [0, 8.46, 0], [0, 0, 11.8]], "electronic_permittivity_tensor": [[3.62, 0, 0], [0, 3.62, 0], [0, 0, 4.0]], "born_charges_e": [{"site": "Pu", "mean": 4.03, "tensor": [[3.72, -0.02, 0], [0.02, 3.72, 0], [0, 0, 4.63]]}, {"site": "Cl", "mean": -1.34, "tensor": [[-0.65, -0.01, 0], [-0.02, -1.83, 0], [0, 0, -1.54]]}], "infrared_active_frequencies_cm-1": [134, 143, 197], "permittivity_that_each_adds": [2.59, 3.04, 0.18], "other_optical_frequencies_cm-1": [66, 85, 123, 161, 165, 182, 187, 211, 214, 216, 258], "highest_polar_longitudinal_frequency_cm-1": 231}, "ground_state": {"method": "r²SCAN", "program": "dft", "energy_above_hull_meV_per_atom": 0, "magnetic_order": "ferromagnetic", "kind_of_order_is_decided_in_this_method": false}, "notes_on_the_results": {"notes": ["Of the 5.81 that the ions add to the mean permittivity, 3.04 comes from the vibration at 143 cm⁻¹ (kinetic energy 70% Cl and 30% Pu) and 2.59 from that at 134 cm⁻¹ (70% Cl and 30% Pu). The polar vibrations' mean frequency, weighted by what each adds and taken over inverse squares, is 140 cm⁻¹.", "The lowest optical vibration's kinetic energy is 98% Pu, and the highest one's 100% Cl.", "Where the gap without exact exchange is narrow or closed, as it is here, HSE06's electronic permittivity can be far off.", "The structure's symmetry forbids piezoelectricity.", "For comparison, the crystal was relaxed again and calculated wholly in PBEsol, with a U of 4 eV on Pu. Its volume there is 3.2% smaller. Its gap on the k-mesh is then 2.82 eV. That gives a mean electronic permittivity of 4.18 and a static one of 9.10, with the lowest vibration at 69 cm⁻¹. That relaxation, and any run in PBEsol with phonons or Berry phases, count in this record's times, but not in its values.", "The open shell's electrons have several states, with different dipoles. 12 of the 16 moved cells for the Born charges took their starting electrons from the resting crystal, and each one's energy shows that it kept that state.", "The force constants come from the forces in those same cells. The separate run for the phonons ended in another state, and counts only in this record's times.", "The remaining notes are on the crystal's structure and ground state.", "The ground state's moments on plutonium are the spins alone, without the orbital moments that spin–orbit coupling brings. The real moments on plutonium, and their order, may be quite different, or they may vanish.", "A distortion to a lower symmetry strains the crystal by up to 0.7% and shifts atoms by up to 0.04 Å, which is averaged out in the structure that is given."]}, "run_times": {"this_property": ["r²SCAN finite-difference Γ-point phonons with their ground state (8 atoms, 120 k-points, spin-polarised): 7.3 min on 16 vCPUs (Intel Xeon).", "r²SCAN single point with Berry-phase polarisation, with its SCF unconverged, 5 runs (8 atoms, 225 k-points, spin-polarised): 97 s to 2.5 min each on 16 vCPUs (Intel Xeon), summing to 11 min.", "r²SCAN single point with Berry-phase polarisation, 17 runs (8 atoms, 225 k-points, spin-polarised): 53 s to 7.2 min each on 16 vCPUs (Intel Xeon), summing to 65 min.", "r²SCAN series of single points with Berry-phase polarisation, all started from the first one's electrons, 3 runs (8 atoms, 225 k-points, spin-polarised): from 5.8 min (3 cells) to 10 min (5 cells) on 16 vCPUs (Intel Xeon), summing to 22 min.", "HSE06 single point (8 atoms, 45 k-points, spin-polarised): 2.4 min on 16 vCPUs (Intel Xeon).", "HSE06 DFPT permittivity and Born charges with their ground state, with its SCF unconverged (8 atoms, 45 k-points, spin-polarised): 21 s on 32 vCPUs (Intel Xeon).", "HSE06 DFPT permittivity and Born charges with their ground state (8 atoms, 45 k-points, spin-polarised): 15 min on 32 vCPUs (Intel Xeon).", "PBEsol+U single point, 4 runs (8 atoms, spin-polarised): from 11 s (32 k-points, light settings) to 20 s (48 k-points) on 4 vCPUs (AMD EPYC), summing to 62 s.", "PBEsol+U search for the lowest filling of the orbitals, 2 runs (8 atoms, 12 k-points, spin-polarised, light settings): 9 to 35 s each on 4 vCPUs (AMD EPYC).", "PBEsol+U relaxation (8 atoms, 48 k-points, spin-polarised, 10 steps): 53 s on 4 vCPUs (AMD EPYC).", "PBEsol+U relaxation (8 atoms, 180 k-points, spin-polarised, 2 steps): 30 s on 16 vCPUs (AMD EPYC).", "PBEsol+U single point with band energies, 2 runs (8 atoms, 180 k-points, spin-polarised): 16 s (bands at 67 k-points) and 17 s (bands at 116 k-points) on 16 vCPUs (AMD EPYC).", "PBEsol+U single point with band energies (8 atoms, 180 k-points, bands at 17 k-points, spin-polarised): 42 s on 4 vCPUs (AMD EPYC).", "PBEsol+U DFPT Γ-point phonons, permittivity and Born charges with their ground state (8 atoms, 105 k-points, 192-point k-mesh for the field's response in a reduced basis, 640-point k-mesh for the sum of the electric susceptibility, spin-polarised): 5.2 min on 16 vCPUs (Intel Xeon).", "Together these used 39 vCPU-hours."]}}